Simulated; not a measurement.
{"formula": "PdAuBr4", "space_group": "P-1", "property": "relaxed structure and formation energy", "method": {"name": "r²SCAN+rVV10", "program": "dft", "known_error": "On layered crystals in our tests, it missed measured formation enthalpies by 0.08 eV per atom and volumes by 1.9% on average. Its competing phases and elements may have used any of our builds. Put on one zero, their energies agreed within 0.13 meV per atom in nine of ten, but about one magnetic run in fifty ended in another state."}, "notes": ["The values with spin–orbit coupling rest on a further run, with no atom moved and the spins started along c. All the others leave it out.", "The hull is built from a list of measured and predicted phases of these elements, in the same method. Most of those were relaxed by a learned potential and then loosely by DFT, which in a few left the potential's cell as it was.", "In our tests the cohesive energies of 22 transition metals missed by 0.4 eV per atom on average, and a compound carries its elements' errors in proportion.", "A label such as Br1 counts that element's sites, in the structure's order.", "The formation energy is relative to fcc Pd (ferromagnetic in r²SCAN+rVV10, unlike the real metal; the moments lower that metal by about 10 meV per Pd atom), fcc Au and solid Br₂.", "Our list of phases has no other structure of this formula, so none was compared.", "Its gap is called direct or indirect in the zone of the magnetic cell, which is twice as large as the crystal's primitive cell and folds its bands.", "r²SCAN+rVV10 can choose the wrong magnetic order, or give one to a crystal that really has none."], "caution": "Some of these results are doubtful; see the notes after them.", "structure": {"cell": {"a": 6.987, "b": 7.311, "c": 7.754, "alpha": 109.58, "beta": 100.97, "gamma": 109.78}, "sites": [["Pd", "2i", 0.0182, 0.2712, 0.0434], ["Au", "2i", 0.4183, 0.1479, 0.7742], ["Br", "2i", 0.1118, 0.7806, 0.6981], ["Br", "2i", 0.1768, 0.3417, 0.8044], ["Br", "2i", 0.3179, 0.0209, 0.2108], ["Br", "2i", 0.3401, 0.5632, 0.3138]], "relaxed_in": "r²SCAN+rVV10", "before_relaxation": {"source": "a calculated one from the Alexandria database", "space_group": "C2/c", "cell": {"a": 8.251, "b": 14.721, "c": 7.372, "beta": 122.69}, "sites": [["Pd", "4e", 0, 0.2352, 0.25], ["Au", "4e", 0, 0.6395, 0.25], ["Br", "8f", 0.1557, 0.1103, 0.1746], ["Br", "8f", 0.1603, 0.3527, 0.1625]]}}, "values": {"formation_energy_eV_per_atom": -0.227, "energy_above_hull_meV_per_atom": 50, "cohesive_energy_eV_per_atom": 2.59, "band_gap_eV": 0.16, "gap_is_direct": false, "least_direct_gap_eV": 0.34, "density_g_per_cm3": 6.27, "volume_Å3_per_atom": 27.49, "magnetic_order": "antiferromagnetic", "kind_of_order_is_decided_in_this_method": true, "net_moment_μB_per_formula_unit": 0.0, "formation_energy_with_spin_orbit_eV_per_atom": -0.22, "band_gap_with_spin_orbit_eV": 0.16, "dimensions_of_bonding": 2, "is_polar": false, "nearest_neighbours_Å": {"Pd–Br": 2.44, "Au–Br": 2.54}, "neighbours": {"Pd": "4 Br (3 at 2.44 and 1 at 2.45 Å) [PdBr₄ square, angles 84 to 92°]", "Au": "4 Br at 2.54 to 2.60 Å [AuBr₄, with angles of 88 to 173°]", "Br1": "1 Pd at 2.44 Å and 1 Au at 2.59 Å (Pd–Br–Au 120°)", "Br2": "1 Pd at 2.44 Å and 1 Au at 2.54 Å (Pd–Br–Au 105°)", "Br3": "1 Pd at 2.45 Å and 1 Au at 2.55 Å (Pd–Br–Au 104°)", "Br4": "1 Pd at 2.44 Å and 1 Au at 2.60 Å (Pd–Br–Au 115°)"}, "shortest_distances_of_other_pairs_Å": {"Pd–Pd": 3.7, "Pd–Au": 3.95}, "lowest_mixture_of_other_formulas": [{"formula": "Pd3Br8", "space_group": "P4_32_12", "share_of_atoms": 0.611, "formation_energy_eV_per_atom": -0.371, "structure_is_by_analogy": true}, {"formula": "AuBr3", "space_group": "P2_1/c", "share_of_atoms": 0.296, "formation_energy_eV_per_atom": -0.172, "structure_is_from": "the Materials Project"}, {"formula": "Au", "share_of_atoms": 0.093}], "energy_above_that_mixture_meV_per_atom": 50}, "notes_on_the_results": {"notes": ["DFT reaches this structure both by itself and after a learned potential has taken the relaxation's first steps. No distortion of lower symmetry was looked for, except any that an order of spins or orbitals brings, so the crystal may be unstable against one.", "The crystal's relaxation began in space group C2/c with 12 atoms in the primitive cell, and didn't keep that symmetry.", "Through its 4 Br, Pd shares corners with 4 Au. Through its 4 Br, Au shares corners with 4 Pd.", "The strongest bonds, judged by their lengths, form layers, and the shortest contact between those is Br–Br at 3.57 Å.", "Spin–orbit coupling changes the gap by at most a third, and on average narrows the direct gaps by under a third of the least one, so the bands are taken not to be inverted by it.", "In r²SCAN+rVV10, a gap as narrow as this crystal's is often half the real one, or less."]}, "run_times": {"relaxation_and_ground_state": ["The learned potential PET-MAD, first guess at the structure, which DFT may not use (12 atoms): 19 s on 4 vCPUs (AMD EPYC).", "r²SCAN+rVV10 single point, 6 runs (12 atoms): from 17 s (60 k-points, light settings) to 45 s (36 k-points, spin-polarised) on 4 vCPUs (Intel Xeon), summing to 2.3 min.", "r²SCAN+rVV10 single point, 18 runs (light settings): from 5 s (24 atoms, 40 k-points) to 33 s (24 atoms, 40 k-points, spin-polarised) on 16 vCPUs, summing to 5.0 min.", "r²SCAN+rVV10 relaxation, 12 runs: from 11 s (12 atoms, 45 k-points, spin-polarised, 2 steps) to 3.4 min (24 atoms, 144 k-points, spin-polarised, 10 steps) on 16 vCPUs, summing to 11 min.", "r²SCAN+rVV10 single point with band energies, 4 runs (24 atoms, spin-polarised): from 13 s (18 k-points, bands at 14 k-points) to 67 s (144 k-points, bands at 130 k-points) on 16 vCPUs, summing to 2.8 min.", "r²SCAN+rVV10+SOC single point with band energies, 2 runs (24 atoms, 18 k-points): 1.7 min (bands at 14 k-points) and 3.4 min (with a search for the band edges over many further k-points) on 16 vCPUs (Intel Xeon).", "Together these used 6.5 vCPU-hours."]}}